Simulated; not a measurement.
{"fragment": "NiCp2", "formula": "NiC10H10", "abbreviations": {"Cp": "cyclopentadienyl, C5H5"}, "face": "Ni(111)", "about": "Part of a network of reactions for the thermal atomic layer deposition of Ni on itself. The slab was cut from the crystal at rev-vdW-DF2's lattice (a = 3.497 Å), and is 6.1 Å thick, with its lowest 50% of atoms held. It's a magnet in rev-vdW-DF2, with up to 0.7 μB on an atom, and the learned potentials that proposed its structures take no spin. In rev-vdW-DF2's tests of this slab with Cl, CO and an adatom, a finer k-mesh than the energies' moved an energy of adsorption by up to 0.01 eV (0.8%), a wider cell (where the site was the same) by 0.007 eV (0.4%), and more held layers by 0.01 eV (0.6%), where the percentages are of those energies' mean size. r²SCAN+rVV10 makes the clean slab a stronger magnet than rev-vdW-DF2 does (0.81 μB an atom against 0.65), and can stand apart on it: counted from CH₄ and H₂, it puts a C atom 0.48 eV higher, against at most 0.13 on the pure metals without spin.", "method": "Plane-wave PAW DFT. rev-vdW-DF2 made the structures and vibrations, from starts that learned potentials proposed, and r²SCAN+rVV10, optB88-vdW and RPBE are single points on those structures. optB88-vdW is close kin to rev-vdW-DF2, so their agreement shows little, and RPBE has no dispersion, so it binds large fragments too weakly. A star marks what is adsorbed. Each fragment is alone in its cell on a clean face, where a film that grows is crowded and rough. Energies are electronic, with no zero-point energy unless they say so. The slab is Ni100, with its lowest 50 atoms held, in a cell of 1.32 nm² by 25 Å, with a dipole correction. Its k-mesh is 2×2 shifted for structures and 2×2 shifted for energies, which are extrapolated from a Gaussian smearing of 0.2 eV. Each energy had a search for lower electronic states. rev-vdW-DF2's also tested for a magnet, and the other methods have spin only where it found one. Free molecules and solids were relaxed in rev-vdW-DF2 too, in cells and meshes of their own, and each method has one cutoff for them and the slab. Atoms count as bonded within 1.22 times the sum of their covalent radii plus 0.1 Å, and hollows of different stacking aren't told apart. Wavenumbers are with the slab held still, so by the reduced mass the stretch of a bond to one of its atoms is too low, by up to about half where that atom is much the lighter.", "search": "The learned potential PET-MAD relaxed 112 starts, which were made by bringing the free molecule down onto the face, so a form that lies behind a barrier isn't among them. It then tried 96 changes to the lowest. Another learned potential relaxed 144 more starts. DFT relaxed 4 of the proposed structures. Its metal stayed off the slab. ", "known_errors": ["Against 9 binding energies of H, O and small molecules on Ru, Rh and Ir, derived from measurements, the mean absolute error was 0.33 eV (29% of the mean size) in rev-vdW-DF2, 0.49 (43%) in r²SCAN+rVV10, 0.33 (29%) in optB88-vdW and 0.29 (25%) in RPBE. In rev-vdW-DF2, all of them were too strong. RPBE's error is mostly that of NH₃ and two alkanes, which it binds too weakly or not at all. In rev-vdW-DF2, 7 differences between them of over 0.2 eV (0.61 on average) were 25% off, and 100% had the right sign. So rev-vdW-DF2 missed our pass mark (0.2 eV and 25%, with differences under 50% off and 85% right in sign). Trends between faces are barely tested. No measured case had a halogen, a precursor or a large ligand, or was on Mo or a compound.", "In all 26 whole reactions that were checked against tabulated enthalpies (of metal halides, carbonyls and RuO₄), all four methods put the way from the gaseous precursor to the film too far uphill, by a mean 1.6 to 1.9 eV a molecule (47% to 57% of the mean size). Their spread doesn't show this error, and how it's shared among the steps is unknown.", "A random 75 early fragments were searched again, about three times as hard and from another seed. In rev-vdW-DF2 that found a state over 0.1 eV lower (3% of a mean formation energy) in 6 of them, by at most 0.8 eV. The larger ones among them had had about 50 to 65 starts on PET-MAD, where later ones have 112."], "adsorption_energy_eV": {"reaction": "NiCp2(g) → NiCp2*", "unpaired_electrons_in_the_gas": 2, "rev-vdW-DF2": -1.74, "r²SCAN+rVV10": -1.64, "optB88-vdW": -1.64, "RPBE": 0.05, "range": "1.79 eV, 141% of their mean size (0.10 eV without RPBE)", "signs": "differ, but only by RPBE's"}, "formation_energy_eV": {"reaction": "Ni(solid) + 10 CH4(g) → NiCp2* + 15 H2(g)", "rev-vdW-DF2": 11.17, "r²SCAN+rVV10": 12.43, "optB88-vdW": 11.23, "RPBE": 14.01, "range": "2.84 eV, 23% of their mean size (1.26 eV without RPBE)", "signs": "agree"}, "desorption": {"about": "Whole, by detailed balance with an ideal gas, assuming that every collision sticks with no barrier, on 15 sites a nm². It may react sooner. The adsorbate's atoms vibrate harmonically on a rigid slab, with imaginary modes and those under 50 cm⁻¹ raised to that, which understates the entropy of what is loosely bound.", "°C": [200, 300, 400], "rev-vdW-DF2_zero_point_change_on_adsorbing_eV": -0.05, "free_energy_of_adsorption_at_10_Pa_eV": {"rev-vdW-DF2": [-0.46, -0.2, 0.06], "r²SCAN+rVV10": [-0.36, -0.09, 0.17], "optB88-vdW": [-0.36, -0.09, 0.17]}, "log10_rate_constant_per_s": {"rev-vdW-DF2": [-1.2, 2.0, 4.2], "r²SCAN+rVV10": [0.0, 2.9, 5.0], "optB88-vdW": [-0.1, 2.9, 4.9], "range": [1.2, 0.9, 0.8]}, "unbound_at_this_structure_or_too_weakly_bound_for_a_rate_in": ["RPBE"]}, "in_rev-vdW-DF2": {"bonded": "C to 1 Ni (×5)", "bonds_to_the_slab_Å": {"C2–Ni(s)": [2.03], "C4–Ni(s)": [2.15], "C6–Ni(s)": [2.12], "C8–Ni(s)": [2.13], "C10–Ni(s)": [2.14]}, "own_bonds_Å": {"Ni1–C2": 2.25, "Ni1–C4": 2.19, "C2–C4": 1.48, "Ni1–C6": 2.13, "C4–C6": 1.46, "Ni1–C8": 2.13, "C6–C8": 1.47, "Ni1–C10": 2.19, "C2–C10": 1.48, "C8–C10": 1.46, "Ni1–C12": 2.13, "Ni1–C14": 2.14, "C12–C14": 1.43, "Ni1–C16": 2.13, "C14–C16": 1.43, "Ni1–C18": 2.13, "C16–C18": 1.43, "Ni1–C20": 2.13, "C12–C20": 1.43, "C18–C20": 1.43}, "bader_charge_e": 0.02, "bader_charges_e": {"Ni1": 0.65, "C2": -0.14, "C4": -0.17, "C6": -0.17, "C8": -0.17, "C10": -0.17, "C12": -0.11, "C14": -0.1, "C16": -0.11, "C18": -0.11, "C20": -0.11}, "work_function_eV": {"clean": 5.34, "with_it": 4.08}, "d_band_centre_of_the_bonded_atoms_when_clean_eV": -1.46, "moment_of_the_cell_μB": {"clean": 64.57, "with_it": 62.11}, "largest_move_of_a_slab_atom_Å": 0.16, "wavenumbers_cm-1": "37 41 44 78 78 85 98 142 160 219 248 257 261 292 369 410 418 567 569 700 744 756 768 772 779 782 791 812 812 850 851 868 868 917 919 973 992 996 998 999 1036 1036 1108 1203 1240 1245 1248 1311 1316 1318 1319 1406 1409 3070 3091 3094 3103 3110 3131 3132 3144 3146 3156", "structure_Å": "Ni1 0.00 0.00 3.89; C2 -1.13 -0.66 2.05; H3 -2.00 -1.18 2.46; C4 -0.96 0.80 2.10; H5 -1.76 1.49 2.38; C6 0.46 1.12 2.14; H7 0.89 2.08 2.42; C8 1.20 -0.15 2.14; H9 2.25 -0.25 2.42; C10 0.23 -1.24 2.10; H11 0.44 -2.27 2.38; C12 -0.43 1.13 5.64; H13 -0.81 2.15 5.64; C14 0.94 0.75 5.66; H15 1.80 1.42 5.66; C16 1.00 -0.68 5.65; H17 1.91 -1.28 5.64; C18 -0.34 -1.18 5.63; H19 -0.63 -2.23 5.62; C20 -1.23 -0.06 5.63; H21 -2.31 -0.10 5.62; Ni(s) -1.49 -0.87 0.07; Ni(s) -0.24 1.33 0.15; Ni(s) 1.04 -0.89 0.15"}, "run_times": ["a search for a fragment's poses with the learned potential PET-MAD (121 atoms): 1,142 s on 16 vCPUs (Intel Xeon).", "relaxations with a learned potential, and not DFT (121 atoms): 32 s on one shared H100.", "rev-vdW-DF2 relaxation of a slab, 5 runs (100 to 121 atoms): 535 to 2,819 s each on 16 vCPUs (AMD EPYC, Intel Xeon).", "rev-vdW-DF2 single point on a slab, with a search for lower electronic states, 3 runs (100 to 121 atoms): 339 to 577 s each on 16 vCPUs (AMD EPYC, Intel Xeon).", "r²SCAN+rVV10 single point on a slab, with a search for lower electronic states, 2 runs (100 to 121 atoms): 732 to 1,088 s each on 16 vCPUs (Intel Xeon).", "optB88-vdW single point on a slab, with a search for lower electronic states, 2 runs (100 to 121 atoms): 410 to 526 s each on 16 vCPUs (Intel Xeon).", "RPBE single point on a slab, with a search for lower electronic states, 2 runs (100 to 121 atoms): 275 to 389 s each on 16 vCPUs (AMD EPYC, Intel Xeon).", "rev-vdW-DF2 force constants of an adsorbate by finite differences in the DFT code, 4 runs (121 atoms): 1,678 to 6,258 s each on 16 vCPUs (AMD EPYC, Intel Xeon)."]}